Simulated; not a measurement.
{"formula": "Li4Ir2GaSi", "space_group": "P-4m2", "property": "Bader charges", "method": {"name": "r²SCAN, with Bader's analysis of the density", "program": "our DFT code", "known_error": "In our tests on over 100 crystals, our DFT code's and VASP's mean charges of an element differed by 0.01 e in the median, and by about 0.3 e at most, in perchlorates, where our DFT code's match a calculation with all the electrons."}, "notes": ["A Bader charge is not an oxidation state: in a salt it's usually smaller, and in an alloy it also counts how the atoms share the space.", "Our own script averages the atoms' charges, and gives any maximum of the density on a bond between two like atoms of a non-metal or metalloid to those atoms.", "Electrons between the atoms, as in an electride, count as an atom's unless the density has a maximum there.", "The values leave out spin–orbit coupling."], "values": {"mean_charges_e": {"Li": 0.84, "Ir": -1.95, "Ga": 0.05, "Si": 0.48}, "mean_basin_volumes_Å3": {"Li": 3.0, "Ir": 28.6, "Ga": 16.9, "Si": 14.5}}, "structure": {"cell": {"a": 4.137, "c": 5.888}, "sites": [["Li", "1a", 0, 0, 0], ["Li", "1c", 0.5, 0.5, 0.5], ["Li", "2g", 0, 0.5, 0.2508], ["Ir", "2g", 0, 0.5, 0.7309], ["Ga", "1b", 0.5, 0.5, 0], ["Si", "1d", 0, 0, 0.5]], "relaxed_in": "r²SCAN", "starting_structure": "a calculated one from the Open Quantum Materials Database"}, "ground_state": {"method": "r²SCAN", "program": "our DFT code", "energy_above_hull_meV_per_atom": 26, "magnetic_order": "none"}, "run_times": {"this_property": ["Our DFT code, r²SCAN single point with Bader charges (8 atoms, 864 k-points): 14 s on 4 vCPUs (AMD EPYC)."]}}